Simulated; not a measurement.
{"formula": "TiAu4Al", "space_group": "C2/m", "property": "Mössbauer parameters", "of": {"nucleus": "197Au"}, "method": {"name": "r²SCAN", "program": "dft", "known_error": "Those of linear gold(I) were 11 to 38% too small, and those of square-planar gold(III) up to 1.9 mm/s off, most of all where the measured one is near zero."}, "notes": ["Spin–orbit coupling is left out, which can move the gradients at and beside Au. In our tests it moved some heavy elements' by next to nothing, and Bi's in Bi₂Se₃ by over half.", "The line was fitted to shifts from −1.47 to +2.45 mm/s, so one outside that range may be further off."], "structure": {"cell": {"a": 9.153, "b": 3.474, "c": 6.713, "beta": 110.87}, "sites": [["Ti", "2a", 0, 0, 0], ["Au", "4i", 0.3343, 0, 0.1683], ["Au", "4i", 0.3427, 0, 0.6664], ["Al", "2c", 0, 0, 0.5]], "relaxed_in": "r²SCAN", "starting_structure": "a calculated one from the Alexandria database"}, "values": {"sites": {"Au1": {"isomer_shift_mm_per_s": null, "quadrupole_splitting_mm_per_s": -1.51, "Vzz_1e21_V_per_m2": -14.0, "asymmetry": 0.37, "Vzz_axis": "along its bonds to Au and Ti"}, "Au2": {"isomer_shift_mm_per_s": null, "quadrupole_splitting_mm_per_s": -1.43, "Vzz_1e21_V_per_m2": -13.1, "asymmetry": 0.42, "Vzz_axis": "along its bonds to Al and Au"}}}, "ground_state": {"method": "r²SCAN", "program": "dft", "energy_above_hull_meV_per_atom": 19, "magnetic_order": "none"}, "notes_on_the_results": {"notes": ["The parameters are for atoms at rest. Velocities are for the γ ray of 77.3 keV. The splitting has the sign of eQVzz, for the ground level's tabulated quadrupole moment Q of +547 mb (Stone, IAEA, INDC(NDS)-0833, 2021). A site's number counts its element's sites in the structure's order.", "At Au1 the isomer shift comes out as +2.83 mm/s.", "At Au2 the isomer shift comes out as +2.67 mm/s.", "By Löwdin's projections in the DFT code, Au1's d orbitals hold 9.61 electrons, and dxy + dx²−y² − (dxz + dyz)/2 − dz² is +0.04, with z along the axis of Vzz; Au2's d orbitals hold 9.63 electrons, and dxy + dx²−y² − (dxz + dyz)/2 − dz² is +0.02, with z along the axis of Vzz. These counts move charge from anions to cations, so they compare only between sites with like neighbours, and to about 0.03 electron. A positive imbalance makes Vzz more positive, but uneven p orbitals, which aren't counted, often outweigh it.", "The isomer shift is against a source in Pt, from the density at the nucleus by a straight line that is fitted to the measured shifts of 12 sites. It misses those by nearly a fifth of their range, so the shift isn't given as a value.", "The remaining notes are on the crystal's structure and ground state.", "The crystal lies 19 meV per atom above another structure of this formula, one built by analogy with a form of TiTc₄Al, in space group Cmmm."]}, "run_times": {"this_property": ["r²SCAN single point with electric field gradients (6 atoms, 4,224 k-points): 61 s on 16 vCPUs (Intel Xeon).", "r²SCAN single point with electric field gradients on a coarser k-mesh as a check (6 atoms, 1,944 k-points): 71 s on 4 vCPUs (Intel Xeon).", "r²SCAN single point (6 atoms, 972 k-points): 35 s on 4 vCPUs (AMD EPYC).", "Together these used 23 vCPU-minutes."]}}